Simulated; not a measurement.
{"formula": "Zr(HPO4)2·H2O", "space_group": "P2_1/c", "property": "point defect", "of": {"defect": "Tb on Zr's site"}, "method": {"name": "r²SCAN+rVV10 supercell at one k-point, searched from several starting structures in PBEsol, corrected for its size, and set against HSE06's band edges, with the 4f electrons of Tb held in the core, as many as Tb³⁺ has", "program": "VASP 6.6.1, with our DFT code for the band edges and the permittivity, and pydefect 0.10.1 for the correction", "known_error": "This sort of defect wasn't checked systematically, but donors' levels deeper than 0.1 eV were 0.4 eV from measured ones on average, and anion vacancies' 0.6 eV; any level at which the 4f shell of Tb gains or loses an electron is missing, and so is any charge that needs one; formation energies were 0.5 eV off for Schottky and Frenkel pairs, nearly all in halides, and a like calculation of neutral oxygen vacancies was 0.8 eV off."}, "notes": ["Charges from +1 to −1 were calculated, in a supercell of 128 atoms whose images lie 10.3 Å apart. There, at one mean-value k-point, away from Γ, VASP relaxed eight defect structures with PBEsol, and then, with r²SCAN+rVV10, the best at each charge that the defect held. A relaxation stops, often at its first step in the second functional, once it is predicted to gain under 4 meV more in the first or 8 meV in the second, and that gain is counted. One that runs out of steps may have up to 50 meV left. The size correction (after Kumagai and Oba) uses a static permittivity of 5.5 to 8.4 by axis.", "Only the nearest neighbours are listed, so longer bonds may be left out.", "The remaining notes are on the crystal's structure and ground state.", "The gap in r²SCAN+rVV10 is typically 20 to 30% too narrow, by our tests."], "caution": "Some of these results are doubtful; see the notes after them.", "structure": {"cell": {"a": 8.9, "b": 5.168, "c": 16.02, "beta": 111.43}, "sites": [["Zr", "4e", 0.24, 0.2455, 0.487], ["H", "4e", 0.1635, 0.0747, 0.2412], ["H", "4e", 0.2012, 0.6153, 0.2521], ["H", "4e", 0.3114, 0.7207, 0.831], ["H", "4e", 0.4251, 0.7374, 0.7307], ["P", "4e", -0.0044, 0.7452, 0.3827], ["P", "4e", 0.4718, 0.7393, 0.6067], ["O", "4e", 0.0504, 0.0251, 0.4017], ["O", "4e", 0.1025, 0.238, 0.2211], ["O", "4e", 0.1149, 0.1637, 0.0686], ["O", "4e", 0.1405, 0.5631, 0.406], ["O", "4e", 0.2642, 0.7258, 0.766], ["O", "4e", 0.3274, 0.5835, 0.0625], ["O", "4e", 0.3785, 0.1633, 0.4091], ["O", "4e", 0.4324, 0.038, 0.0723], ["O", "4e", 0.482, 0.2466, 0.7896]], "relaxed_in": "r²SCAN+rVV10", "starting_structure": "a calculated one from the Materials Project"}, "values": {"stable_charges": null, "transition_levels": null, "formation_energy_with_fermi_level_at_valence_band_top_eV": null, "formation_energy_with_fermi_level_in_mid_gap_eV": null}, "ground_state": {"method": "r²SCAN+rVV10", "program": "our DFT code", "energy_above_hull_meV_per_atom": 0, "magnetic_order": "none"}, "notes_on_the_results": {"notes": ["The band edges are HSE06's, by our DFT code, 6.8 eV apart. Aligned by the mean electrostatic potential, HSE06's valence-band top lies 0.84 eV below r²SCAN+rVV10's, and its conduction-band bottom 0.43 eV above r²SCAN+rVV10's, whose gap is 5.56 eV with the supercell's settings. Unless it is said below, a deep level stays put while those edges move, so its depth changes by that edge's shift.", "The defect's levels aren't settled, since at a charge of +1 the whole cell rearranged. Started from the same rearrangement, the perfect supercell falls by 0.14 eV in PBEsol, so at the search's rough settings the crystal itself isn't stable.", "The study goes on without counting those runs of the defect, so none of the numbers below is settled. That leaves no calculated state at a charge of +1, though one there may be stable. It may lie far lower, so any formation energy below may be far too high, and any charge beyond those that were calculated is a guess. As the Fermi level rises through the gap, the defect's charge goes from 0 to −1. (0/−1) lies 1.92 eV above the valence-band top and 4.92 eV below the conduction-band bottom: its hole traps itself on a single O (one with 1 P and 1 Tb neighbours). That comes from the closed shell's own orbital, counted from the band edge, which avoids the self-interaction that spreads such a carrier. This level moves with that edge, so HSE06's shift is no part of its depth.", "At a charge of −1, it has 6 O at 2.20 to 2.29 Å, where Zr had 6 O at 2.06 to 2.09 Å, and 2 H atoms have moved 0.9 Å towards the defect's site. At a charge of 0 the defect has the trapped hole. 74% of its orbital is on one O, with 15% on another O nearby. The first O's bond to P, of 1.50 Å, lengthens by 0.08 Å, and its bond to Tb, of 2.21 Å, lengthens by 0.30 Å.", "Formation energy, not settled: 0.56 eV with the Fermi level in mid-gap (2.06 eV at the valence-band top and −2.86 eV at the conduction-band bottom), under the conditions of growth that favour the defect most, with chemical potentials, counted from the elements at 0 K, of −10.17 eV for Tb and −10.04 eV for Zr, in equilibrium with O₂ gas at 1000 K and 1 bar, solid (H₃PO₄)₂·H₂O from the Materials Project and solid TbPO₄ from the Materials Project. Where the energy is below zero, the defect would form until it had moved the Fermi level. The competing phases have Tb only as trivalent, so a real phase with another valence could raise the defect's least cost.", "At a charge of 0 the defect can capture an electron from the conduction-band bottom, which frees 4.92 eV. Its luminescence isn't settled, since its levels aren't, so these numbers are only for information. The atoms then move, by 4.6 amu^½ Å in mass-weighted distance, and give 1.68 eV to phonons, so the emission peaks at 3.24 eV. Of that relaxation, 0.36 eV is the correction for the cell's size, mostly for the ions' polarisation beyond it. The motion and its forces are only those within the cell. By the forces that set off that motion, the phonons' mean energy is 97 meV, and so the Huang–Rhys factor is 17. That makes the band 0.95 eV wide at half its height in the cold, and 0.97 eV at 300 K. The two states' parabolas cross 1.6 eV up, which is the classical barrier to capture without light. Any error in HSE06's gap passes into these energies.", "At a charge of +1 at least one starting structure didn't settle, or rearranged the whole cell, and is left out. The 4f electrons of Tb are held in the core, so any band edge, level or trapping that they would bring is left out.", "These further numbers aren't settled. A state at a charge of +1 isn't counted, since the whole cell rearranged. If it is counted, then by r²SCAN+rVV10's own states, at +1 and −1, without the trapped one, (+1/−1) lies 0.94 eV above the valence-band top. A rearranged cell's energy may include the 0.14 eV that the perfect supercell gains too.", "The remaining notes are on the crystal's structure and ground state.", "Learned potentials relaxed some other structures of this formula and put them higher, and DFT didn't calculate them, so one may still be lower."]}, "run_times": {"this_property": ["Our DFT code, r²SCAN single point, 2 runs (64 atoms): 8 s (18 k-points) and 14 s (60 k-points) on 16 vCPUs (AMD EPYC).", "Our DFT code, r²SCAN single point with band energies, 3 runs (64 atoms): from 18 s (32 k-points, bands at 4 k-points) to 28 s (18 k-points, bands at 43 k-points) on 16 vCPUs, summing to 67 s.", "Our DFT code, HSE06 single point with band energies (64 atoms, 8 k-points, bands at 1 k-point): 7.8 min on 16 vCPUs (Intel Xeon).", "Our DFT code, r²SCAN DFPT Γ-point phonons, permittivity and Born charges with their ground state (64 atoms, 18 k-points, further k-points of its own for the field's response): 2.4 min on 16 vCPUs (AMD EPYC).", "pydefect, finite-size charge corrections, 18 runs: 2 to 6 s each on 4 vCPUs (AMD EPYC), summing to 60 s.", "Its runs, timed or not, include those on the perfect crystal, and any on an element, but not those behind its hull of competing phases."]}}